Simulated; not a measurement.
{"formula": "La10Sb3Se7", "space_group": "C2/m", "property": "relaxed structure and formation energy", "method": {"name": "r²SCAN+rVV10", "program": "dft"}, "notes": ["A learned potential took the relaxation's first steps, and DFT finished it. No distortion of lower symmetry was looked for, except any that an order of spins or orbitals brings, so the crystal may be unstable against one.", "The values with spin–orbit coupling rest on a further run, with no atom moved. All the others leave it out.", "The hull is built from a list of measured and predicted phases of these elements, in the same method. Most of those were relaxed by a learned potential and then loosely by DFT, which in a few left the potential's cell as it was.", "The states at the Fermi level are averaged over about 0.1 eV.", "A label such as La1 counts that element's sites, in the structure's order.", "The formation energy is relative to double hcp La, rhombohedral Sb and trigonal Se.", "Our list of phases has no other structure of this formula, so none was compared."], "values": {"formation_energy_eV_per_atom": -2.044, "energy_above_hull_meV_per_atom": 9, "cohesive_energy_eV_per_atom": 5.52, "band_gap_eV": 0.0, "states_at_fermi_level_per_eV_per_atom": 0.5, "unenhanced_sommerfeld_coefficient_mJ_per_K2_per_mol_of_atoms": 1.18, "density_g_per_cm3": 6.36, "volume_Å3_per_atom": 30.14, "magnetic_order": "none", "formation_energy_with_spin_orbit_eV_per_atom": -2.045, "band_gap_with_spin_orbit_eV": 0.0, "states_at_fermi_level_with_spin_orbit_per_eV_per_atom": 0.5, "dimensions_of_bonding": 3, "is_polar": false, "nearest_neighbours_Å": {"La–Se": 3.04, "La–Sb": 3.13}, "neighbours": {"La1": "5 Se (1 at 3.04, 2 at 3.08 and 2 at 3.10 Å) and 1 Sb at 3.17 Å", "La2 and La3": "4 Se at 3.05 to 3.12 Å and 2 Sb at 3.13 to 3.17 Å [LaSe₄, with angles of 89 to 179°]", "Sb1 and Sb2": "6 La at 3.13 to 3.17 Å [octahedron]", "Se1, Se2, Se3 and Se4": "6 La at 3.04 to 3.12 Å"}, "lowest_mixture_of_other_formulas": [{"formula": "LaSe", "space_group": "Fm-3m", "share_of_atoms": 0.55, "formation_energy_eV_per_atom": -2.274, "structure_is_from": "the Materials Project"}, {"formula": "La3Sb2Se", "space_group": "Fddd", "share_of_atoms": 0.45, "formation_energy_eV_per_atom": -1.783, "structure_is_from": "Alexandria"}], "energy_above_that_mixture_meV_per_atom": 9}, "structure": {"cell": {"a": 7.627, "b": 22.019, "c": 7.607, "beta": 109.34}, "sites": [["La", "4i", 0.2542, 0, 0.7434], ["La", "8j", 0.2483, 0.3997, 0.7481], ["La", "8j", 0.2486, 0.303, 0.2386], ["Sb", "2a", 0, 0, 0], ["Sb", "4h", 0, 0.2973, 0.5], ["Se", "2d", 0, 0.5, 0.5], ["Se", "4g", 0, 0.2003, 0], ["Se", "4g", 0, 0.4029, 0], ["Se", "4h", 0, 0.0994, 0.5]], "relaxed_in": "r²SCAN+rVV10", "before_relaxation": {"source": "a guess, made by putting other elements into another crystal's structure, and relaxing or resizing it with learned potentials", "space_group": "C2/m", "cell": {"a": 7.658, "b": 22.042, "c": 7.634, "beta": 109.32}, "sites": [["La", "4i", 0.2539, 0, 0.7412], ["La", "8j", 0.248, 0.3999, 0.7458], ["La", "8j", 0.2488, 0.3043, 0.2367], ["Sb", "2a", 0, 0, 0], ["Sb", "4h", 0, 0.2965, 0.5], ["Se", "2d", 0, 0.5, 0.5], ["Se", "4g", 0, 0.2002, 0], ["Se", "4g", 0, 0.4034, 0], ["Se", "4h", 0, 0.0997, 0.5]]}}, "notes_on_the_results": {"notes": ["Through its 5 Se, La1 shares edges with 8 La, and corners with 9 La (La–Se–La 92 to 180°). Through its 4 Se, La2 shares edges with 4 La, and corners with 12 La (La–Se–La 89 to 180°). Through its 4 Se, La3 shares edges with 5 La, and corners with 10 La (La–Se–La 90 to 178°). That count leaves out Sb.", "The relaxed crystal is itself among the listed phases, one built by analogy with a form of Sm₁₀Sb₃Se₇.", "No lower state came from starting with parallel or opposed spins."], "on_the_method": {"known_error": "On compounds with a large volume per atom in our tests, it missed measured formation enthalpies by 0.06 eV per atom and volumes by 1.7% on average. Its competing phases and elements may have used any of our builds. Put on one zero, their energies agreed within 0.13 meV per atom in nine of ten, but about one magnetic run in fifty ended in another state."}}, "run_times": {"relaxation_and_ground_state": ["The learned potential PET-MAD, first guess at the structure, which DFT may not use (20 atoms): 12 s on 4 vCPUs (AMD EPYC).", "r²SCAN+rVV10 single point, 12 runs (20 atoms): from 15 s (15 k-points, spin-polarised) to 42 s (60 k-points, spin-polarised, light settings) on 16 vCPUs, summing to 5.7 min.", "r²SCAN+rVV10 relaxation (20 atoms, 60 k-points, 4 steps): 28 s on 16 vCPUs (AMD EPYC).", "r²SCAN+rVV10 single point with band energies (20 atoms, 75 k-points, bands at 150 k-points): 62 s on 16 vCPUs (AMD EPYC).", "r²SCAN+rVV10 single point with density of states (20 atoms, 32 k-points, 256-point k-mesh for the density of states): 39 s on 16 vCPUs (AMD EPYC).", "r²SCAN+rVV10+SOC single point with density of states (20 atoms, 32 k-points, 256-point k-mesh for the density of states): 2.2 min on 16 vCPUs (AMD EPYC).", "Together these used 2.7 vCPU-hours."]}}